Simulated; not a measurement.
{"formula": "Cs4I3Cl", "space_group": "Cmmm", "property": "spin–orbit splittings at the band edges", "method": {"name": "r²SCAN with spin–orbit coupling", "program": "dft", "known_error": "In our tests on 11 semiconductors with no atom heavier than tellurium, r²SCAN's split-off energies were typically 5% under the measured ones (in Carrier and Wei, arXiv:cond-mat/0403409), while its gaps are usually too narrow, and its spin splittings have had only one test against measurement (Sakano et al., arXiv:1205.3005)."}, "notes": ["The bands, and so the gap, were made self-consistent with spin–orbit coupling, with no atom moved.", "The crystal has an inversion, which with time reversal keeps every level twofold, so no band's spins are split.", "The remaining notes are on the crystal's structure and ground state.", "The gap of a halide in r²SCAN+rVV10 is typically 25 to 35% too narrow, by our tests.", "With spin–orbit coupling a gap in r²SCAN+rVV10 is usually too narrow, so it needn't be nearer the real one than the gap without."], "caution": "Some of these results are doubtful; see the notes after them.", "structure": {"cell": {"a": 10.609, "b": 14.991, "c": 5.297}, "sites": [["Cs", "4g", 0.2305, 0, 0], ["Cs", "4j", 0, 0.2388, 0.5], ["I", "2c", 0.5, 0, 0.5], ["I", "4e", 0.25, 0.25, 0], ["Cl", "2d", 0, 0, 0.5]], "relaxed_in": "r²SCAN+rVV10", "starting_structure": "a calculated one from the Alexandria database"}, "values": {"r²SCAN_gap_without_the_coupling_eV": 4.48, "r²SCAN_gap_with_the_coupling_eV": 4.22, "valence_top_at": "Γ", "conduction_bottom_at": "Γ", "valence_spin_splitting_meV": 0, "valence_spin_splitting_coefficient_α_eV_Å": 0, "conduction_spin_splitting_meV": 0, "conduction_spin_splitting_coefficient_α_eV_Å": 0}, "ground_state": {"method": "r²SCAN+rVV10", "program": "dft", "energy_above_hull_meV_per_atom": 57, "magnetic_order": "none"}, "notes_on_the_results": {"notes": ["Without the coupling, the valence edge at Γ has three levels within 141 meV. With it, the second pair of levels there lies 89 meV lower than the first, and the third 191 meV lower. The closest fit to one threefold level has a split-off energy of 107 meV. That doesn't count as a value, since without the coupling another level lies only 95 meV beyond them, and may be among those pairs.", "Without the coupling, the conduction edge isn't a threefold level that lies clear of the other bands, so it gets no split-off energy."]}, "run_times": {"this_property": ["r²SCAN single point, 2 runs (8 atoms): 12 s (32 k-points) and 23 s (96 k-points) on 4 vCPUs (Intel Xeon).", "r²SCAN single point with band energies, 2 runs (8 atoms, 32 k-points): 10 s (bands at 4 k-points) and 32 s (bands at 48 k-points) on 4 vCPUs (Intel Xeon).", "r²SCAN+SOC single point with band energies (8 atoms, 32 k-points, with a search for the band edges over many further k-points): 13 s on 16 vCPUs (Intel Xeon).", "Together these used 8.6 vCPU-minutes."]}}